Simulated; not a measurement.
{"formula": "Ba5Nb4O15", "space_group": "P-3m1", "property": "relaxed structure and ground state", "method": {"name": "MS2", "program": "VASP 6.6.1", "in_general": "The crystal is relaxed with density functional theory in VASP, a plane-wave PAW code, using MS2, a meta-GGA functional, with spin. DFT starts from a learned potential's guess (PET-MAD or PET-OMat) where that lies near the starting structure, and from the starting structure too where the guess goes far. A few collinear magnetic orders are tried wherever a moment survives, and the relaxation keeps the starting symmetry unless such an order lowers it. All this is at 0 K, for perfectly ordered crystals, without zero-point energy, spin–orbit coupling, a Hubbard U or long-range dispersion forces. VASP gives the energies, forces and stresses, and our own optimiser moves the atoms and the cell, with the stress corrected for the finite cutoff. In our tests, runs on one structure settled in states up to 0.17 eV per atom apart, and volumes were up to 8% too small."}, "values": {"volume_Å3_per_atom": 14.3, "density_g_per_cm3": 6.28, "formation_energy_eV_per_atom": -3.035, "band_gap_eV": 3.01, "least_direct_gap_eV": 3.04, "magnetic_order": "none"}, "structure": {"cell": {"a": 5.796, "c": 11.796}, "sites": [["Ba", "1a", 0, 0, 0], ["Ba", "2d", "1/3", "2/3", 0.2085], ["Ba", "2d", "1/3", "2/3", 0.571], ["Nb", "2c", 0, 0, 0.3171], ["Nb", "2d", "1/3", "2/3", 0.8948], ["O", "3e", 0.5, 0, 0], ["O", "6i", 0.164, 0.836, 0.3873], ["O", "6i", 0.1692, 0.8308, 0.808]], "relaxed_in": "MS2", "starting_structure": "a measured one from the Crystallography Open Database", "before_relaxation": {"space_group": "P-3m1", "cell": {"a": 5.795, "c": 11.788}, "sites": [["Ba", "1a", 0, 0, 0], ["Ba", "2d", "1/3", "2/3", 0.2086], ["Ba", "2d", "1/3", "2/3", 0.5728], ["Nb", "2c", 0, 0, 0.3187], ["Nb", "2d", "1/3", "2/3", 0.8959], ["O", "3e", 0.5, 0, 0], ["O", "6i", 0.163, 0.837, 0.3858], ["O", "6i", 0.1707, 0.8293, 0.8065]]}}, "measured": ["Measured at 298 K: a = 5.795 Å and c = 11.788 Å (Hojamberdiev et al., Dalton Transactions, 2016; COD 7039788). The relaxed volume is 0.1% larger. In the measured cell, the relaxed fractional coordinates put every atom within 0.03 Å of its measured place."], "notes_on_the_results": {"notes": ["Relaxed Ba₅Nb₄O₁₅: space group P-3m1, 24 atoms in the primitive cell, 14.30 Å³ per atom, 6.28 g/cm³", "Neighbours: Ba1 and Ba2 have 12 O at 2.71 to 2.97 Å [BaO₁₂ cuboctahedron]. Ba3 has 12 O (3 at 2.75, 6 at 2.94 and 3 at 3.25 Å) [BaO₁₂ anticuboctahedron]. Nb1 has 6 O (3 at 1.84 and 3 at 2.25 Å) [NbO₆ octahedron, uneven bonds, angles 82 to 101°]. Nb2 has 6 O (3 at 1.94 and 3 at 2.08 Å) [NbO₆ octahedron, angles 88 to 95°]. O1 has 2 Nb at 2.08 Å (180° apart) and 4 Ba (2 at 2.90 and 2 at 2.97 Å). O2 has 1 Nb at 1.84 Å and 4 Ba (1 at 2.71, 1 at 2.75 and 2 at 2.94 Å). O3 has 2 Nb at 1.94 and 2.25 Å (171° apart) and 4 Ba (1 at 2.83, 2 at 2.90 and 1 at 3.25 Å). The shortest Ba–Nb distance is 3.56 Å and Ba–Ba 3.74 Å.", "Formation energy: −3.035 eV per atom, from bcc Ba (space group Im-3m), bcc Nb (space group Im-3m) and O₂ molecules.", "Magnetism: no moments survive from a start with parallel spins.", "Band gap (MS2): 3.01 eV, indirect, from A to Γ. At their nearest, the two edges' k-points lie 0.27 Å⁻¹ apart. The least direct gap is 3.04 eV, at Γ."]}, "run_times": {"this_calculation": ["VASP, MS2 single point (24 atoms, 36 k-points, spin-polarised, light settings): 11 min on 4 vCPUs (AMD EPYC).", "VASP, MS2 single point (24 atoms, 75 k-points): 7.1 min on 16 vCPUs (AMD EPYC).", "The learned potential PET-OMat, finite-difference Hessian to precondition DFT's relaxation (24 atoms): 14 s on 4 vCPUs (AMD EPYC).", "VASP, MS2 relaxation (24 atoms, 36 k-points, 3 steps): 8.6 min on 16 vCPUs (AMD EPYC).", "VASP, MS2 single point with band energies (24 atoms, 36 k-points, bands at 71 k-points): 18 min on 16 vCPUs (AMD EPYC).", "Together these used 9.7 vCPU-hours."]}}